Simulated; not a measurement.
{"formula": "RbBa2P5O15", "space_group": "Pc", "property": "relaxed structure and ground state", "method": {"name": "B3LYP", "program": "dft", "in_general": "The crystal is relaxed with density functional theory in a plane-wave PAW code, using B3LYP, a hybrid functional that was fitted to molecules, with a fifth of exact exchange, with spin. DFT starts from a learned potential's guess (PET-MAD or PET-OMat) where that lies near the starting structure, and from the starting structure too where the guess goes far. A few collinear magnetic orders are tried wherever a moment survives, and the relaxation keeps the starting symmetry unless such an order lowers it. All this is at 0 K, for perfectly ordered crystals, without zero-point energy, spin–orbit coupling, a Hubbard U or long-range dispersion forces. Here r²SCAN relaxes each crystal first and searches its magnetic orders. B3LYP then relaxes it again on a coarser k-mesh, and its energy is corrected to the usual mesh by the change that r²SCAN shows between the two. In HSE06, where we tested it, that leaves an error of about 2 meV per atom in an insulator, and up to 20 in a metal. Where both functionals give a crystal no moments and a gap of over 0.15 eV, and r²SCAN shows that the coarser mesh displaces its structure, that is corrected in the same way."}, "structure": {"cell": {"a": 8.838, "b": 7.459, "c": 14.184, "beta": 128.51}, "sites": [["Rb", "2a", -0.0072, 0.1426, -0.0039], ["Ba", "2a", 0.1809, 0.3405, 0.3758], ["Ba", "2a", 0.5921, 0.3647, 0.2905], ["P", "2a", 0.0936, 0.3891, 0.6093], ["P", "2a", 0.3898, 0.1524, 0.9837], ["P", "2a", 0.4185, 0.1561, 0.7862], ["P", "2a", 0.763, 0.3418, 0.6211], ["P", "2a", 0.8032, 0.0503, 0.184], ["O", "2a", 0.1975, 0.4598, 0.1968], ["O", "2a", 0.2349, 0.2212, 0.6511], ["O", "2a", 0.2874, 0.0139, 0.4725], ["O", "2a", 0.3335, 0.2081, 0.8561], ["O", "2a", 0.3618, 0.3145, 0.0337], ["O", "2a", 0.4366, 0.0406, 0.2822], ["O", "2a", 0.5806, 0.3525, 0.4945], ["O", "2a", 0.584, 0.2766, 0.8283], ["O", "2a", 0.6149, 0.1128, 0.0547], ["O", "2a", 0.7694, 0.1611, 0.6841], ["O", "2a", 0.8072, 0.125, 0.2832], ["O", "2a", 0.8185, 0.4889, 0.708], ["O", "2a", 0.9351, 0.302, 0.6146], ["O", "2a", 0.9704, 0.091, 0.1872], ["O", "2a", 1.0016, 0.4248, 0.4803]], "relaxed_in": "B3LYP", "starting_structure": "a measured one from the Crystallography Open Database", "before_relaxation": {"space_group": "Pc", "cell": {"a": 8.681, "b": 7.312, "c": 13.837, "beta": 128.5}, "sites": [["Rb", "2a", 0, 0.1419, 0], ["Ba", "2a", 0.1846, 0.3415, 0.3802], ["Ba", "2a", 0.5922, 0.3731, 0.2901], ["P", "2a", 0.092, 0.395, 0.6084], ["P", "2a", 0.3895, 0.158, 0.984], ["P", "2a", 0.4145, 0.1497, 0.7819], ["P", "2a", 0.761, 0.3446, 0.6209], ["P", "2a", 0.8058, 0.0506, 0.1867], ["O", "2a", 0.1997, 0.4541, 0.1991], ["O", "2a", 0.2359, 0.2261, 0.6442], ["O", "2a", 0.291, 0.0118, 0.4781], ["O", "2a", 0.3274, 0.2117, 0.851], ["O", "2a", 0.3575, 0.3255, 0.0327], ["O", "2a", 0.4195, 0.0506, 0.2748], ["O", "2a", 0.5796, 0.3578, 0.4915], ["O", "2a", 0.5911, 0.2612, 0.8286], ["O", "2a", 0.6195, 0.1222, 0.0555], ["O", "2a", 0.7635, 0.1626, 0.6838], ["O", "2a", 0.8168, 0.1234, 0.2912], ["O", "2a", 0.8184, 0.4955, 0.7093], ["O", "2a", 0.9381, 0.2991, 0.6175], ["O", "2a", 0.9764, 0.0848, 0.1891], ["O", "2a", 0.9928, 0.4389, 0.4768]]}}, "values": {"volume_Å3_per_atom": 15.91, "density_g_per_cm3": 3.43, "formation_energy_eV_per_atom": -2.637, "band_gap_eV": 7.27, "least_direct_gap_eV": 7.29, "magnetic_order": "none"}, "measured": ["Measured at 173 K: a = 8.681 Å, b = 7.312 Å, c = 13.837 Å and β = 128.50° (Zhao et al., Journal of the American Chemical Society, 2014; COD 4121993). The relaxed volume is 6.4% larger. In the measured cell, the relaxed fractional coordinates put every atom within 0.14 Å of its measured place."], "notes_on_the_results": {"notes": ["Relaxed RbBa₂P₅O₁₅: space group Pc, 46 atoms in the primitive cell, 15.91 Å³ per atom, 3.43 g/cm³", "Neighbours: Rb has 10 O at 2.86 to 3.55 Å [2 more O at 3.89 to 3.92 Å]. Ba1 and Ba2 have 8 O at 2.66 to 3.13 Å [more O from 3.63 Å]. P1, P2, P3, P4 and P5 have 4 O at 1.48 to 1.63 Å. O1, O5 and O15 have 1 P at 1.49 to 1.50 Å, 2 Ba at 2.78 to 3.12 Å and 1 Rb at 3.23 to 3.25 Å. O2 and O10 have 2 P at 1.60 to 1.63 Å (130 to 140° apart) and 1 Rb at 3.30 to 3.55 Å. O3, O8 and O14 have 1 P at 1.48 to 1.49 Å, 1 Ba at 2.66 to 2.81 Å and 1 Rb at 2.86 to 3.06 Å. O4, O9 and O13 have 2 P at 1.59 to 1.62 Å (134 to 145° apart). O6 has 1 P at 1.48 Å, 1 Ba at 2.75 Å and 1 Rb at 3.55 Å. O7 and O12 have 1 P at 1.49 Å and 2 Ba at 2.81 to 3.08 Å. O11 has 1 P at 1.49 Å, 2 Ba at 2.66 and 3.13 Å and 1 Rb at 3.10 Å. The shortest Ba–P distance is 3.45 Å and Rb–P 3.62 Å.", "Formation energy: −2.637 eV per atom, from bcc Rb (space group Im-3m), bcc Ba (space group Im-3m), black P (space group Cmce; measured enthalpies usually start from red P or else from white P, which lies higher) and O₂ molecules.", "Magnetism: no moments.", "r²SCAN had relaxed the crystal to 15.16 Å³ per atom.", "Band gap (B3LYP): 7.27 eV, indirect, from the zone-boundary point k = (0.5, 0.5, 0) to Γ. The least direct gap is 7.29 eV, at Γ. On this structure r²SCAN's gap is 5.86 eV, and its least direct gap is 5.88 eV. Here k is in the reciprocal axes of the conventional cell."]}, "run_times": {"this_calculation": ["The learned potential PET-MAD, first guess at the structure, which DFT may not use (46 atoms): 21 s on 4 vCPUs (AMD EPYC).", "r²SCAN single point, 3 runs (46 atoms): from 28 s (75 k-points) to 76 s (60 k-points) on 16 vCPUs, summing to 2.9 min.", "r²SCAN single point (46 atoms, 8 k-points): 65 s on 4 vCPUs (Intel Xeon).", "r²SCAN relaxation (46 atoms, 18 k-points, 8 steps): 27 s on 16 vCPUs (AMD EPYC).", "B3LYP relaxation (46 atoms, 8 k-points, 9 steps): 6.0 min on 16 vCPUs (Intel Xeon).", "r²SCAN single point with band energies, 2 runs (46 atoms, 18 k-points): 81 s (bands at 25 k-points) and 2.1 min (bands at 60 k-points) on 16 vCPUs (Intel Xeon).", "B3LYP single point with band energies (46 atoms, 8 k-points, bands at 2 k-points): 46 s on 32 vCPUs (AMD EPYC).", "Together these used 3.9 vCPU-hours."]}}